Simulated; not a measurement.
{"formula": "YCrO3", "space_group": "Pnma", "property": "Bader charges", "method": {"name": "r²SCAN+U (U = 1 eV on Cr), with Bader's analysis of the density", "program": "our DFT code", "known_error": "In our tests on over 100 crystals, our DFT code's and VASP's mean charges of an element differed by 0.01 e in the median, and by about 0.3 e at most, in perchlorates, where our DFT code's match a calculation with all the electrons."}, "notes": ["A Bader charge is not an oxidation state: in a salt it's usually smaller, and in an alloy it also counts how the atoms share the space.", "Our own script averages the atoms' charges, and gives any maximum of the density on a bond between two like atoms of a non-metal or metalloid to those atoms.", "The remaining notes are on the crystal's structure and ground state.", "In our tests on oxides, the gap in r²SCAN with a U missed measured ones by 0.5 eV on average, and was about as often too wide as too narrow.", "r²SCAN+U can choose the wrong magnetic order, or give one to a crystal that really has none."], "structure": {"cell": {"a": 5.532, "b": 7.548, "c": 5.246}, "sites": [["Y", "4c", 0.0671, 0.25, 0.4821], ["Cr", "4a", 0, 0, 0], ["O", "4c", 0.4638, 0.25, 0.6065], ["O", "8d", 0.1985, 0.5544, 0.6937]], "relaxed_in": "r²SCAN+U (U = 1 eV on Cr)", "starting_structure": "a calculated one from the Materials Project"}, "values": {"mean_charges_e": {"Y": 2.24, "Cr": 1.85, "O": -1.36}, "mean_basin_volumes_Å3": {"Y": 11.9, "Cr": 7.5, "O": 11.8}}, "ground_state": {"method": "r²SCAN+U", "program": "our DFT code", "energy_above_hull_meV_per_atom": 0, "magnetic_order": "antiferromagnetic"}, "run_times": {"this_property": ["Our DFT code, r²SCAN+U single point with Bader charges (20 atoms, 200 k-points, spin-polarised): 48 s on 16 vCPUs (AMD EPYC)."]}}